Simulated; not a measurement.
{"formula": "Sr3InGa", "space_group": "C2/m", "property": "electric field gradients and quadrupole couplings", "method": {"name": "r²SCAN", "program": "dft", "known_error": "In our tests on 74 crystals, 83 quadrupole couplings of various elements lay typically 10% from the measured ones, and within 25% four times in five, though small ones can be far off."}, "notes": ["The gradients are for atoms at rest. Vzz is the tensor's principal value of largest size. A coupling is the size of eQVzz/h, for the isotope's tabulated quadrupole moment Q (Stone, IAEA, INDC(NDS)-0833, 2021). A site's number counts its element's sites in the structure's order.", "Spin–orbit coupling is left out, which can move the gradients at and beside In. In our tests it moved some heavy elements' by next to nothing, and Bi's in Bi₂Se₃ by over half."], "caution": "Some of these results are doubtful; see the notes after them.", "values": {"sites": {"Sr1": {"Vzz_1e21_V_per_m2": -1.8, "asymmetry": 0.21, "isotope": "87Sr", "quadrupole_coupling_size_MHz": 13.3, "highest_NQR_line_MHz": 2.21}, "Sr2": {"Vzz_1e21_V_per_m2": 2.37, "asymmetry": 0.28, "isotope": "87Sr", "quadrupole_coupling_size_MHz": 17.5, "highest_NQR_line_MHz": 2.89}, "Sr3": {"Vzz_1e21_V_per_m2": 5.54, "asymmetry": 0.14, "isotope": "87Sr", "quadrupole_coupling_size_MHz": 40.9, "highest_NQR_line_MHz": 6.8}, "In": {"Vzz_1e21_V_per_m2": -10.5, "asymmetry": 0.69, "isotope": "115In", "quadrupole_coupling_size_MHz": 196, "highest_NQR_line_MHz": 31.4}, "Ga": {"Vzz_1e21_V_per_m2": -1.73, "asymmetry": 0.42, "Vzz_axis": "at 81° to its shortest bond (to Ga)", "isotope": "69Ga", "quadrupole_coupling_size_MHz": 7.16, "highest_NQR_line_MHz": 3.69}}}, "structure": {"cell": {"a": 17.429, "b": 4.498, "c": 9.568, "beta": 92.24}, "sites": [["Sr", "4i", 0.0577, 0, 0.1906], ["Sr", "4i", 0.236, 0, 0.8116], ["Sr", "4i", 0.3942, 0, 0.4357], ["In", "4i", 0.4103, 0, 0.0746], ["Ga", "4i", 0.2154, 0, 0.439]], "relaxed_in": "r²SCAN", "starting_structure": "a calculated one from the Alexandria database"}, "ground_state": {"method": "r²SCAN", "program": "dft", "energy_above_hull_meV_per_atom": 69, "magnetic_order": "none"}, "notes_on_the_results": {"notes": ["By Löwdin's projections, Ga's p orbital along the axis of Vzz holds 0.90 electrons, and the two across it 0.76 each on average. These counts move charge from anions to cations, so they compare only between sites with like neighbours, and to about 0.03 electron. In our tests an imbalance of under 0.2 electron followed the gradient poorly.", "At Sr1, Sr2, Sr3 and In, a coarser mesh of k-points may change the gradient by up to a quarter, or by 0.04 × 10²¹ V/m² where it is small."]}, "run_times": {"this_property": ["r²SCAN single point with electric field gradients, 2 runs (10 atoms): 22 s (540 k-points) and 27 s (1,080 k-points) on 16 vCPUs.", "r²SCAN single point (10 atoms, 270 k-points): 26 s on 16 vCPUs (Intel Xeon).", "Together these used 20 vCPU-minutes."]}}